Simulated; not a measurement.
{"formula": "YbP5", "space_group": "P2_1", "property": "band gap", "method": {"name": "HSE06, without phonons or spin–orbit coupling", "program": "dft", "known_error": "We have no test on such magnets, and in our tests on 44 magnetic insulators of 3d metals HSE06 missed the measured gap by 0.7 eV on average."}, "notes": ["The least direct gap is taken within one spin.", "HSE06's band edges were sought on its k-mesh, at points where the ground state's bands lie at or near their edges, and where its own levels pointed to a narrower gap. So a place that symmetry doesn't fix is usually taken from those bands, and is only rough.", "HSE06 with spin–orbit coupling isn't set up here for magnets.", "Spin–orbit coupling, which is left out, splits a partly filled f shell, and may change this gap markedly.", "Coordinates of k are in the reciprocal axes of the conventional cell.", "The remaining notes are on the crystal's structure and ground state.", "r²SCAN binds trivalent Yb too weakly, by about 0.6 eV for each Yb atom beyond its usual error, and divalent YbCl₂ by 0.4, in our tests against measurement. It also puts Yb's filled 4f levels too high, which narrows the gap of a compound of divalent Yb or closes it.", "r²SCAN can give a metal moments that are too large, or that the real one lacks, and can choose the wrong order."], "caution": "The crystal's structure or ground state is in some doubt; see the notes after the results.", "values": {"band_gap_eV": 0.44, "gap_type": "indirect", "valence_top_at": "near k = (0.07, 0, −0.4)", "conduction_bottom_at": "zone-boundary point k = (0.5, 0.5, −0.5)", "least_direct_gap_eV": 0.52, "least_direct_gap_at": "near k = (0.1, 0, −0.33)", "band_gap_with_spin_orbit_eV": null, "sizes_of_the_largest_moments_within_atomic_spheres_μB": {"Yb": 0.88}}, "structure": {"cell": {"a": 5.397, "b": 16.865, "c": 5.402, "beta": 102.53}, "sites": [["Yb", "2a", 0.0955, 0, 0.0126], ["Yb", "2a", 0.3984, 0.2346, 0.9841], ["P", "2a", 0.1326, 0.8636, 0.3616], ["P", "2a", 0.1563, 0.1464, 0.3235], ["P", "2a", 0.1521, 0.7412, 0.2284], ["P", "2a", 0.2099, 0.676, 0.589], ["P", "2a", 0.275, 0.3741, 0.6386], ["P", "2a", 0.2833, 0.3753, 0.2378], ["P", "2a", 0.2895, 0.5623, 0.4106], ["P", "2a", 0.3154, 0.8743, 0.7615], ["P", "2a", 0.3432, 0.0902, 0.6776], ["P", "2a", 0.3589, 0.4969, 0.7712]], "relaxed_in": "r²SCAN", "starting_structure": "a calculated one from the Materials Project"}, "ground_state": {"method": "r²SCAN", "program": "dft", "energy_above_hull_meV_per_atom": 0, "band_gap_eV": 0.0, "band_gap_with_spin_orbit_eV": 0.0, "magnetic_order": "ferrimagnetic", "kind_of_order_is_decided_in_this_method": false}, "notes_on_the_results": {"notes": ["Both edges belong to the majority spin.", "The remaining notes are on the crystal's structure and ground state.", "The crystal's relaxation moved far from the starting structure.", "Spin–orbit coupling takes the ground state's density of states at the Fermi level from 0.41 to 0.58 per eV per atom. So large a change may come from a sharp peak, and is then unreliable."]}, "run_times": {"this_property": ["HSE06 single point with band energies, 3 runs (24 atoms, 30 k-points, spin-polarised): from 61 min (bands at 11 k-points) to 63 min (bands at 9 k-points) on 32 vCPUs (AMD EPYC), summing to 3.1 h."]}}